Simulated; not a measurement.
{"material": "amorphous Si₀.₆La₀.₄O₁.₈ on InGaAs₂", "family": "amorphous insulators on silicon, germanium and other cubic channels", "design": {"channel": "InGaAs2", "host": "Si", "guest": "La", "share": 0.4, "nitrogen": 0}, "what": "one cell of amorphous Si₀.₆La₀.₄O₁.₈", "formula": "La16O72Si24", "method": "Quenched from the melt with the learned potential PET-MAD, which also gave the vibrations, and relaxed with its cell in r²SCAN (our DFT code). The gap with vibrations is from one snapshot, so its difference from the gap at rest is noisy. A gap is at Γ. It passes over one filled level for every 20 anions, and up to as many empty ones that are spread over fewer than ten atoms. The optical permittivity is from r²SCAN in VASP.", "check_against_measurements": {"summary": "This method failed its check, against internal photoemission from one group on 12 channels and photoemission from seven groups on silicon. Between channels, a change in the insulator's conduction edge over the channel's valence edge was 0.68 eV off (root mean square), where 0.5 was allowed and predicting no change gives 0.70. A change of insulator was 0.69 eV off for electrons, against 0.64, and 0.87 for holes, against 0.92. Without silica, both were about twice as far off as predicting no change. Against internal photoemission, the conduction edges of insulators other than silica lay 0.5 eV too low on silicon, on average, and 0.5 eV too high on germanium. Barriers for holes were 0.7 eV too high on average, and Al₂O₃'s and HfO₂'s on silicon 0.9 to 2.3 eV too high. Nine of the alloy channels weren't compared, SiGe among them. The channel's gap, which the barrier for electrons subtracts, is unchecked, as are the density, the permittivity and the bonds.", "properties": {}}, "caveats": ["By our own rule, a cell is partly crystallised if its cations' strongest Bragg peak is over half a perfect crystal's. Glassy ones have 0.15 to 0.4 of it, and some lie between.", "The hybrid's gaps of these glasses can miss those of real films by about 2 eV either way. Silica's is 9.9 eV against a measured 8.9 (Afanas'ev and Stesmans, 2000)."], "quench_ps": 13.8, "partly_crystallised": false, "density_g_cm3": 4.151, "optical_permittivity_zz": 3.018, "gap_ev": {"r2scan": 5.129, "hse06": 6.299, "dielectric_dependent_pbe0": 7.837, "dielectric_dependent_pbe0_with_vibrations": 7.383}, "cations": {"La": {"anions_around": 7.438, "median_bond_angstrom": 2.514}, "Si": {"anions_around": 4.0, "median_bond_angstrom": 1.627}}, "largest_force_left_ev_angstrom": 0.055, "structure_from_learned_potential": {"lattice_angstrom": [[11.735, 0.0, 0.0], [0.0, 11.735, 0.0], [0.0, 0.0, 11.735]], "sites_fractional": [["Si", 0.2982, 0.7362, 0.0457], ["La", 0.1578, 0.2649, 0.6542], ["O", 0.6288, 0.4552, 0.7047], ["Si", 0.5518, 0.5464, 0.3337], ["O", 0.166, 0.5366, 0.3013], ["O", 0.5304, 0.0976, 0.0529], ["Si", 0.4538, 0.1567, 0.9571], ["Si", 0.7245, 0.7277, 0.0521], ["Si", 0.8503, 0.2069, 0.5862], ["O", 0.8134, 0.0715, 0.9221], ["Si", 0.3019, 0.2704, 0.4187], ["O", 0.99, 0.5298, 0.8672], ["O", 0.474, 0.9264, 0.2982], ["O", 0.3761, 0.7838, 0.1497], ["O", 0.3079, 0.7574, 0.7509], ["O", 0.7125, 0.001, 0.7326], ["O", 0.191, 0.4172, 0.7838], ["O", 0.2286, 0.6244, 0.0772], ["O", 0.7784, 0.801, 0.9495], ["Si", 0.7161, 0.4975, 0.1195], ["O", 0.5953, 0.4407, 0.4101], ["O", 0.1174, 0.1054, 0.8058], ["O", 0.62, 0.6836, 0.6335], ["Si", 0.0372, 0.5308, 0.3515], ["O", 0.2745, 0.9735, 0.2342], ["Si", 0.9046, 0.6889, 0.4986], ["O", 0.1101, 0.9986, 0.6113], ["O", 0.7282, 0.8108, 0.1611], ["O", 0.7892, 0.3271, 0.577], ["O", 0.5631, 0.1373, 0.6378], ["O", 0.2165, 0.1734, 0.4726], ["Si", 0.4986, 0.6254, 0.9513], ["Si", 0.5228, 0.6738, 0.5328], ["La", 0.1319, 0.206, 0.0038], ["O", 0.5955, 0.6797, 0.0312], ["O", 0.1161, 0.631, 0.7239], ["Si", 0.1816, 0.7541, 0.7019], ["Si", 0.8632, 0.2911, 0.1029], ["O", 0.1068, 0.8528, 0.7735], ["La", 0.2694, 0.6183, 0.4561], ["La", 0.8287, 0.4007, 0.7854], ["Si", 0.6448, 0.5871, 0.7329], ["O", 0.2947, 0.7939, 0.3597], ["O", 0.8226, 0.582, 0.5153], ["O", 0.0171, 0.73, 0.9993], ["O", 0.0764, 0.8676, 0.1697], ["La", 0.668, 0.8767, 0.345], ["O", 0.0183, 0.9517, 0.9732], ["O", 0.484, 0.3385, 0.1399], ["Si", 0.5238, 0.3818, 0.017], ["La", 0.4587, 0.1395, 0.2266], ["O", 0.9887, 0.2944, 0.1566], ["O", 0.8402, 0.0093, 0.2963], ["O", 0.5079, 0.2847, 0.9214], ["La", 0.0338, 0.5362, 0.0716], ["La", 0.8014, 0.4293, 0.3978], ["O", 0.8722, 0.3206, 0.9701], ["La", 0.9187, 0.734, 0.8155], ["Si", 0.0749, 0.9898, 0.7447], ["O", 0.0022, 0.4197, 0.6818], ["La", 0.2688, 0.9514, 0.496], ["O", 0.7994, 0.1701, 0.1434], ["O", 0.3662, 0.2306, 0.6824], ["O", 0.0293, 0.6357, 0.4468], ["O", 0.7713, 0.0974, 0.5425], ["O", 0.651, 0.4387, 0.0114], ["O", 0.2901, 0.3823, 0.5013], ["O", 0.6229, 0.9331, 0.5377], ["O", 0.9333, 0.7663, 0.6113], ["O", 0.0136, 0.407, 0.4099], ["Si", 0.0826, 0.4975, 0.766], ["La", 0.9425, 0.9493, 0.4976], ["O", 0.2189, 0.8394, 0.9993], ["O", 0.8471, 0.1855, 0.729], ["O", 0.8525, 0.7891, 0.4144], ["O", 0.2598, 0.2835, 0.2866], ["O", 0.4469, 0.5609, 0.5523], ["Si", 0.0838, 0.8459, 0.0293], ["O", 0.4499, 0.5013, 0.991], ["La", 0.4727, 0.8357, 0.7383], ["La", 0.8485, 0.9671, 0.0759], ["O", 0.7895, 0.3928, 0.1708], ["La", 0.4957, 0.3627, 0.5718], ["O", 0.6396, 0.5465, 0.2236], ["La", 0.0493, 0.2214, 0.3383], ["O", 0.6424, 0.1008, 0.2978], ["O", 0.165, 0.3893, 0.0476], ["O", 0.4406, 0.7815, 0.5487], ["O", 0.9316, 0.9788, 0.7431], ["Si", 0.4369, 0.1169, 0.7032], ["O", 0.4191, 0.5525, 0.3061], ["O", 0.3954, 0.7148, 0.9485], ["Si", 0.7744, 0.1321, 0.2809], ["O", 0.9766, 0.1817, 0.5414], ["O", 0.1879, 0.7781, 0.5671], ["O", 0.0958, 0.0933, 0.1742], ["O", 0.8356, 0.2301, 0.3536], ["Si", 0.1329, 0.9769, 0.2352], ["O", 0.7689, 0.6013, 0.7882], ["O", 0.3261, 0.1735, 0.0068], ["La", 0.3052, 0.4497, 0.1674], ["O", 0.583, 0.6687, 0.4048], ["O", 0.4337, 0.229, 0.419], ["Si", 0.826, 0.0603, 0.7906], ["O", 0.942, 0.5487, 0.2555], ["O", 0.7926, 0.6027, 0.0692], ["O", 0.3856, 0.999, 0.6536], ["Si", 0.6608, 0.0406, 0.6083], ["O", 0.095, 0.9802, 0.3682], ["O", 0.4609, 0.0839, 0.8367], ["Si", 0.3596, 0.8615, 0.2603], ["O", 0.5437, 0.6309, 0.8213]]}, "structure_after_r2scan": {"lattice_angstrom": [[12.0, -0.069, 0.332], [-0.069, 11.283, 0.058], [0.332, 0.058, 11.971]], "sites_fractional": [["Si", 0.2987, 0.7389, 0.0377], ["La", 0.1477, 0.2546, 0.6453], ["O", 0.6241, 0.4506, 0.7061], ["Si", 0.5571, 0.5371, 0.3347], ["O", 0.1744, 0.5583, 0.3084], ["O", 0.4878, 0.0835, 0.0534], ["Si", 0.4415, 0.1576, 0.9521], ["Si", 0.7259, 0.7365, 0.0512], ["Si", 0.8515, 0.2061, 0.5833], ["O", 0.8025, 0.0693, 0.9211], ["Si", 0.3001, 0.27, 0.4255], ["O", 0.9676, 0.5309, 0.8735], ["O", 0.491, 0.9059, 0.2824], ["O", 0.3584, 0.7724, 0.1517], ["O", 0.3056, 0.7452, 0.7636], ["O", 0.7125, 0.9965, 0.7321], ["O", 0.1491, 0.387, 0.8386], ["O", 0.226, 0.6196, 0.0567], ["O", 0.7831, 0.8091, 0.9471], ["Si", 0.7276, 0.4951, 0.1199], ["O", 0.6011, 0.4296, 0.4099], ["O", 0.1136, 0.1044, 0.79], ["O", 0.6118, 0.6821, 0.6299], ["Si", 0.0425, 0.5542, 0.3471], ["O", 0.2972, 0.9759, 0.2494], ["Si", 0.9005, 0.6973, 0.5046], ["O", 0.1003, 0.9913, 0.6056], ["O", 0.732, 0.8189, 0.159], ["O", 0.7927, 0.3303, 0.574], ["O", 0.5623, 0.1331, 0.641], ["O", 0.2234, 0.1625, 0.4815], ["Si", 0.5081, 0.6329, 0.9558], ["Si", 0.5206, 0.6712, 0.5329], ["La", 0.1288, 0.2042, 0.9796], ["O", 0.5999, 0.6853, 0.0348], ["O", 0.1212, 0.6153, 0.7419], ["Si", 0.1861, 0.7426, 0.7141], ["Si", 0.8413, 0.2721, 0.0783], ["O", 0.1067, 0.8481, 0.7759], ["La", 0.2747, 0.6066, 0.4664], ["La", 0.8182, 0.3983, 0.7779], ["Si", 0.6435, 0.5881, 0.7283], ["O", 0.308, 0.7869, 0.3679], ["O", 0.8207, 0.5842, 0.5215], ["O", 0.0151, 0.7604, 0.003], ["O", 0.1076, 0.8774, 0.1668], ["La", 0.6743, 0.8755, 0.3495], ["O", 0.0469, 0.9895, 0.9869], ["O", 0.4744, 0.3325, 0.1427], ["Si", 0.527, 0.3786, 0.0246], ["La", 0.475, 0.1338, 0.2344], ["O", 0.955, 0.2073, 0.1079], ["O", 0.8377, 0.0138, 0.2779], ["O", 0.5206, 0.2806, 0.9282], ["La", 0.0276, 0.5553, 0.0702], ["La", 0.8057, 0.4374, 0.3967], ["O", 0.8416, 0.312, 0.9509], ["La", 0.915, 0.735, 0.811], ["Si", 0.0684, 0.9833, 0.7381], ["O", 0.0083, 0.4144, 0.688], ["La", 0.2705, 0.9468, 0.4987], ["O", 0.7488, 0.1778, 0.1421], ["O", 0.3666, 0.2333, 0.6852], ["O", 0.0239, 0.6528, 0.4467], ["O", 0.7715, 0.0956, 0.5412], ["O", 0.6536, 0.432, 0.0282], ["O", 0.2807, 0.3823, 0.5109], ["O", 0.6216, 0.9249, 0.5453], ["O", 0.9298, 0.7749, 0.6132], ["O", 0.0099, 0.4212, 0.3942], ["Si", 0.0691, 0.484, 0.7873], ["La", 0.951, 0.9633, 0.4814], ["O", 0.2293, 0.8468, 0.9864], ["O", 0.8481, 0.181, 0.723], ["O", 0.8484, 0.7986, 0.4221], ["O", 0.2594, 0.2959, 0.3009], ["O", 0.4479, 0.5513, 0.5527], ["Si", 0.0996, 0.8679, 0.0289], ["O", 0.4589, 0.5032, 0.9963], ["La", 0.4667, 0.8327, 0.7397], ["La", 0.8614, 0.9755, 0.0721], ["O", 0.8214, 0.3989, 0.1526], ["La", 0.5008, 0.3529, 0.5721], ["O", 0.6551, 0.5387, 0.2301], ["La", 0.0549, 0.2522, 0.2835], ["O", 0.6432, 0.0987, 0.3232], ["O", 0.122, 0.3808, 0.1245], ["O", 0.4373, 0.7791, 0.5511], ["O", 0.9296, 0.9698, 0.7584], ["Si", 0.433, 0.1147, 0.7053], ["O", 0.4292, 0.5395, 0.3058], ["O", 0.4081, 0.7257, 0.9511], ["Si", 0.7673, 0.1375, 0.2772], ["O", 0.9746, 0.1819, 0.5325], ["O", 0.1964, 0.764, 0.5811], ["O", 0.1475, 0.1107, 0.1685], ["O", 0.8381, 0.2384, 0.336], ["Si", 0.1607, 0.9884, 0.2335], ["O", 0.7658, 0.6062, 0.7735], ["O", 0.3152, 0.2001, 0.9736], ["La", 0.2994, 0.4546, 0.1722], ["O", 0.5837, 0.6638, 0.4057], ["O", 0.4295, 0.2298, 0.4191], ["Si", 0.8205, 0.0547, 0.7918], ["O", 0.9563, 0.5782, 0.2509], ["O", 0.7952, 0.6096, 0.0659], ["O", 0.378, 0.9968, 0.6552], ["Si", 0.6621, 0.0353, 0.6114], ["O", 0.1043, 0.9891, 0.3593], ["O", 0.4564, 0.0792, 0.8347], ["Si", 0.3702, 0.851, 0.2614], ["O", 0.5537, 0.6375, 0.8265]]}, "run_times": ["r²SCAN and HSE06 on the channel's crystal in our DFT code (8 atoms): 279 s on 16 vCPUs (AMD EPYC).", "melt, quench and vibrations of the glass with PET-MAD, 6 runs (112 atoms): 1,949 to 2,708 s each on 4 vCPUs (AMD EPYC).", "r²SCAN relaxation of the glass in our DFT code, 6 runs (112 atoms): 209 to 543 s each on 16 vCPUs (AMD EPYC).", "levels of the glass in our DFT code, once with HSE06 and twice with dielectric-dependent PBE0, 6 runs (112 atoms): 307 to 638 s each on 16 vCPUs (AMD EPYC).", "melt and quench of the insulator on the channel with PET-MAD, 10 runs (240 atoms): 573 to 1,141 s each on 16 vCPUs (AMD EPYC, Intel Xeon).", "r²SCAN relaxation of the stack in our DFT code, 10 runs (240 atoms): 208 to 1,021 s each on 16 vCPUs (AMD EPYC, Intel Xeon)."]}